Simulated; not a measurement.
{"formula": "Rb2LiAlSb2", "space_group": "Ibam", "property": "band gap", "method": {"name": "HSE06, without phonons or spin–orbit coupling, but for the values that name the coupling", "program": "dft", "known_error": "In our tests on 150 semiconductors to which it gave 1 to 4 eV, HSE06 missed the measured gap by 0.3 eV on average, and was up to about 1 eV too narrow in ionic ones."}, "notes": ["HSE06's band edges were sought on its k-mesh, at points where the ground state's bands lie at or near their edges, and where its own levels pointed to a narrower gap. So a place that symmetry doesn't fix is usually taken from those bands, and is only rough.", "The change that spin–orbit coupling makes to the gap is from HSE06 made self-consistent with it.", "In our tests on 16 gaps under 4 eV, HSE06 with the coupling was 0.2 eV narrower than measured on average, and it can be 1 eV narrower in an ionic crystal.", "Coordinates of k are in the reciprocal axes of the conventional cell."], "values": {"band_gap_eV": 1.78, "gap_type": "indirect", "valence_top_at": "zone-boundary point k = (0, 1, 0)", "conduction_bottom_at": "near k = (0, 1, 0.33)", "least_direct_gap_eV": 1.83, "least_direct_gap_at": "Γ", "band_gap_with_spin_orbit_eV": 1.58, "least_direct_gap_with_spin_orbit_eV": 1.63}, "structure": {"cell": {"a": 6.831, "b": 16.36, "c": 6.815}, "sites": [["Rb", "8j", 0.2317, 0.172, 0], ["Li", "4a", 0, 0, 0.25], ["Al", "4b", 0.5, 0, 0.25], ["Sb", "8j", 0.2258, 0.4092, 0]], "relaxed_in": "r²SCAN+rVV10", "starting_structure": "a calculated one from the Open Quantum Materials Database"}, "ground_state": {"method": "r²SCAN+rVV10", "program": "dft", "energy_above_hull_meV_per_atom": 0, "band_gap_eV": 1.51, "band_gap_with_spin_orbit_eV": 1.34, "magnetic_order": "none"}, "run_times": {"this_property": ["HSE06 single point with band energies, 2 runs (12 atoms): 9 s (9 k-points, bands at 2 k-points) and 26 s (32 k-points, bands at 7 k-points) on 16 vCPUs (Intel Xeon).", "HSE06+SOC single point with band energies (12 atoms, 9 k-points, bands at 2 k-points): 64 s on 16 vCPUs (Intel Xeon).", "Together these used 26 vCPU-minutes."]}}